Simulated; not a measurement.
{"material": "amorphous Ge₄₉Sb₉S₂₁Te₂₁", "family": "selector and phase-change alloys", "design": {"base": "Ge", "second": "Sb", "second_percent": 9, "third": "S", "third_percent": 21, "fourth": "Te", "fourth_percent": 21}, "nominal_atomic_percent": {"Ge": 49.0, "S": 21.0, "Sb": 9.0, "Te": 21.0}, "method": "A learned potential (a NEP) cooled 6 melts of about 100 atoms (starting temperature 1200 K) at 0.7 K/ps, under 0.3 GPa, and another, PET-MAD, annealed them. r²SCAN+rVV10 then relaxed each glass's atoms and volume at 0 K. The melts were cooled under a load, which was chosen to bring six trial glasses near their measured densities. So fast a quench leaves more disorder than a real glass has, and the composition may really crystallise or unmix. The cells were relaxed in r²SCAN+rVV10 at one k-point, without spin, first by VASP and then more tightly by our DFT code, which moved a cell's atoms by up to 0.10 Å. The density, the neighbours, the spectrum and HSE06's levels are our DFT code's, of the cells as it left them. The moduli, the formation energy and any dielectric constant are VASP's, of the cells as VASP had left them. A cell counts as relaxed if no force is over 0.15 eV/Å. A learned potential proposes how the ions follow a strain or a field, and directions in which it slides are pinned. That can leave one cell's modulus a fifth too high. The moduli are Voigt's averages, an upper bound. Neighbours are counted within 0.4 Å of the sum of their covalent radii but not across four-membered rings, and their means are over the atoms. The mean bond length averages each kind of bond's median. The formation energy is from the elements' crystals and molecules, whose runs had their own cutoff and k-meshes, with no correction. The electrons' responses are plain r²SCAN's. The spectrum is our DFT code's, of independent electrons on a 2×2×2 mesh, with the empty bands raised by HSE06's shift. Tauc's line is fitted where α is 100,000 to 400,000 per cm. The index is at 1550 nm, from that spectrum alone. The index leaves out the defects' absorption, below the Tauc gap or under 0.25 eV in r²SCAN. A nearly gapless cell's index can be a fifth from the others'. In plain r²SCAN the mean gap of the cells is 0.51 eV at Γ, but 0.19 eV on the spectrum's mesh, so a gap at Γ can overstate a cell's band gap.", "check_against_measurements": {"summary": "Against measurements on chalcogenide films and glasses, this method's mean error, and its root-mean-square error in a change, were: density 3% low and 4% (32 cases, and 1 with no value); Young's modulus 14% low and 20% (32 cases); index 7% high and 11% (18 cases); dielectric constant κ 4% high and 24% (8 cases, and 2 with no value); Tauc gap 22% low and 29% (27 cases). Over amorphous materials of all sorts, they were 1% high and 2% for 50 bond lengths, and 1% high and 13% for 53 coordination numbers. Between like materials the Tauc gap did no better than predicting no change. There were too few cases to judge dielectric constant κ. No formation energy or thermal conductivity was compared. The check didn't have our DFT code's relaxation, spectra and levels, so the errors with those are untested.", "properties": {"density": {"bar": "met", "least_change_taken_as_resolved": "10%"}, "Young's modulus": {"bar": "missed, with an error in a change of 20%, against a bar of 13% and 44% for predicting no change", "least_change_taken_as_resolved": "22%"}, "refractive index": {"bar": "missed, with an error in a change of 11%, against a bar of 3.5% and 22% for predicting no change", "least_change_taken_as_resolved": "13%"}, "mean bond length": {"bar": "missed, with an error in a change of 2.7% among films, against a bar of 2% and 22% for predicting no change", "least_change_taken_as_resolved": "4%"}, "mean coordination number": {"bar": "missed, with an error in a change of 13% (15% among films), against a bar of 10% and 69% for predicting no change", "least_change_taken_as_resolved": "17%"}}, "failed": {"Tauc gap, between like materials": "an error in a change of 29%, against a bar of 9% and 24% for predicting no change"}}, "density_g_per_cm3": {"mean": 4.919, "standard_error": 0.026, "cells": 6}, "youngs_modulus_gpa": null, "refractive_index": null, "tauc_gap_ev": {"mean": 0.463, "standard_error": 0.038, "cells": 6}, "mean_coordination": {"mean": 3.09, "standard_error": 0.015, "cells": 6}, "mean_bond_length_angstrom": {"mean": 2.542, "standard_error": 0.007, "cells": 6}, "formation_energy_ev_per_atom": {"mean": -0.012, "standard_error": 0.003, "cells": 6}, "reuss_lower_bound_on_youngs_modulus_gpa": null, "neighbours": {"Ge": {"Ge": {"number": 1.599, "median_distance_angstrom": 2.504}, "S": {"number": 0.939, "median_distance_angstrom": 2.316}, "Sb": {"number": 0.262, "median_distance_angstrom": 2.7}, "Te": {"number": 0.901, "median_distance_angstrom": 2.691}}, "S": {"Ge": {"number": 2.19, "median_distance_angstrom": 2.316}, "Sb": {"number": 0.119, "median_distance_angstrom": 2.479}}, "Sb": {"Ge": {"number": 1.426, "median_distance_angstrom": 2.7}, "S": {"number": 0.278, "median_distance_angstrom": 2.479}, "Sb": {"number": 0.704, "median_distance_angstrom": 2.909}, "Te": {"number": 0.741, "median_distance_angstrom": 2.893}}, "Te": {"Ge": {"number": 2.103, "median_distance_angstrom": 2.691}, "Sb": {"number": 0.317, "median_distance_angstrom": 2.893}}}, "spectrum": {"note": "Near and below the gap it includes the defect states that so fast a quench leaves. There one cell's transition can dominate, and so coarse a mesh can exaggerate it. Points that those lowest transitions dominate are left out.", "photon_energy_ev": [1.0, 1.5, 2.0, 2.5, 3.0, 3.5], "epsilon_2": [7.148, 9.495, 11.494, 13.442, 14.327, 14.545]}, "each_cells_hse06_gap_between_levels_at_gamma_ev": [0.546, 0.753, 0.598, 0.875, 0.851, 0.614], "hse06_shift_of_the_spectrum_ev": 0.274, "each_cells_refractive_index": [4.388, null, 4.131, 4.29, 4.33, 4.309], "notes_on_the_results": {"why_null": "Values of refractive_index and each_cells_refractive_index that aren't known to be sound are left out. Values of youngs_modulus_gpa and reuss_lower_bound_on_youngs_modulus_gpa that aren't known to be sound are left out.", "remarks": ["Cell 1 gave no response to a field. As VASP had left it, its gap in r²SCAN is under 0.25 eV, which is too narrow for a finite field.", "Cell 2 gave no response to a field. As VASP had left it, its gap in r²SCAN is under 0.25 eV on the spectrum's finer mesh, which is too narrow for a finite field, and its response is left out.", "Cell 3 gave no response to a field. The electrons didn't reach self-consistency.", "HSE06's highest filled and lowest empty levels at Γ may be a defect's.", "HSE06's shift is how much further apart it puts the six levels on each side of the gap, on average, than r²SCAN does.", "Tauc's line is fitted to the cells' mean r²SCAN spectrum of independent electrons, raised by HSE06's shift, where α is 100,000 to 400,000 cm⁻¹.", "The cells that have a spectrum have a mean density of 4.919 g/cm³."]}, "run_times": ["melt and quench on a learned NEP in LAMMPS, and an anneal on PET-MAD-S 1.6, 6 runs (98 to 102 atoms): 1,014 to 1,264 s each on 4 vCPUs (AMD EPYC).", "r²SCAN+rVV10 relaxation in our DFT code, 6 runs (98 to 102 atoms): 78 to 192 s each on 8 vCPUs (Intel Xeon).", "r²SCAN optical spectrum and HSE06 levels in our DFT code, 6 runs (98 to 102 atoms): 86 to 155 s each on 16 vCPUs (AMD EPYC, Intel Xeon)."]}